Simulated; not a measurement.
{"formula": "AlN", "space_group": "P6_3mc", "property": "point defect", "of": {"defect": "Mg on Al's site", "site": ["Al", "2a", 0, 0, 0]}, "method": {"name": "HSE06 supercell at one k-point, with the atoms held where r²SCAN left them after a search in PBEsol, and corrected for its size", "program": "VASP 6.6.1, with our DFT code for the band gap and the permittivities, and pydefect 0.10.1 for the correction", "known_error": "Only two deep acceptors' levels were checked, which were 0.06 and 0.13 eV deeper than measured; it binds localised holes less deeply than our study in r²SCAN, by up to 2 eV in the widest gaps."}, "notes": ["Only the nearest neighbours are listed, so longer bonds may be left out.", "The remaining notes are on the crystal's structure and ground state.", "A crystal with this formula and space group has been made, but this one began from another, predicted structure, and needn't have the same arrangement of atoms.", "The gap in r²SCAN is typically 20 to 30% too narrow, by our tests."], "caution": "Some of these results are doubtful; see the notes after them.", "values": {"host_band_gap_eV": 5.31, "stable_charges": [0, -1], "further_charges_may_be_stable": true, "transition_levels": [{"charges": "0/-1", "above_valence_band_eV": 0.74, "below_conduction_band_eV": 4.57}]}, "measured": ["Measured on AlN (wurtzite, P63mc): defect level above the valence band 510 meV (for Mg, acceptor activation energy).", "Measured on AlN (wurtzite, P63mc): defect level above the valence band 0.51 eV (for Mg, acceptor).", "Measured on AlN (phase not stated): defect level above the valence band 0.5 eV (for Mg, 10 K, acceptor, approximate, photoluminescence)."], "structure": {"cell": {"a": 3.097, "c": 10.034}, "sites": [["Al", "2a", 0, 0, 0], ["Al", "2b", "1/3", "2/3", 0.2489], ["N", "2a", 0, 0, 0.3105], ["N", "2b", "1/3", "2/3", 0.0605]], "relaxed_in": "r²SCAN", "starting_structure": "a calculated one from the Open Quantum Materials Database"}, "ground_state": {"method": "r²SCAN", "program": "our DFT code", "energy_above_hull_meV_per_atom": 13, "magnetic_order": "none"}, "notes_on_the_results": {"notes": ["Charges from +3 to −1 were calculated, in a supercell of 96 atoms whose images lie 10.0 Å apart. There, at one mean-value k-point, away from Γ, VASP relaxed 16 defect structures with PBEsol, and then, with r²SCAN, the best at each charge that the defect held. A relaxation stops, often at its first step in the second functional, once it is predicted to gain under 4 meV more in the first or 8 meV in the second, and that gain is counted. One that runs out of steps may have up to 50 meV left. The size correction (after Kumagai and Oba) uses a static permittivity of 7.9 to 8.5 by axis. Of two sites it is on the one that is lowest at a charge of −1, by 0.03 eV in PBEsol. Its other charges were started only there, and on another site its levels may differ.", "VASP then ran HSE06 on two of the defect's structures and on the perfect cell, with the atoms held. Those are the states that were stable in r²SCAN or might become so, and the hybrid hasn't tested any other charge. The valence-band top is the perfect cell's highest level, moved by r²SCAN's step from its k-point to the true top, and the gap of 5.3 eV is HSE06's by our DFT code.", "As the Fermi level rises through the gap, the defect's charge goes from 0 to −1. (0/−1) lies 0.74 eV above the valence-band top and 4.57 eV below the conduction-band bottom. No positive state was found to be stable in the gap (but no starting structure put a second hole into the first one's distortion).", "Counting from the valence-band top, the study from r²SCAN's energies, in the same gap, has (0/−1) at 1.17 eV. That study's energy at a charge of 0 isn't plain r²SCAN's, whose self-interaction tends to spread a carrier. The trapped hole's energy is taken from its orbital, as calculated in the same structure without that carrier.", "At a charge of −1, it has 4 N at 2.03 Å, where Al had 4 N at 1.89 Å. At a charge of 0, with one unpaired electron and 60% of the atoms' spin on one N, it has 4 N at 1.99 to 2.14 Å, where Al had 4 N at 1.89 Å.", "With self-interaction taken out, the study in r²SCAN traps a hole 1.17 eV from the valence-band top, at a charge of 0. Methods can differ by half an eV or more on such a carrier, even on one structure.", "HSE06 often makes so wide a gap too narrow, by a few tenths of an eV or, in the widest, by over 2 eV, so levels may lie further from one edge or both than is given, and one just inside the true gap may be missed.", "The remaining notes are on the crystal's structure and ground state.", "The crystal lies 13 meV per atom above another structure of this formula, a measured one (COD 9008860) in space group P6_3mc too but with its atoms arranged differently."]}, "run_times": {"this_property": ["Our DFT code, r²SCAN single point (8 atoms, 192 k-points): 7 s on 4 vCPUs (AMD EPYC).", "Our DFT code, HSE06 single point (8 atoms, 72 k-points): 8 s on 16 vCPUs (AMD EPYC).", "Our DFT code, r²SCAN single point with band energies (8 atoms, 300 k-points, bands at 4 k-points): 7 s on 4 vCPUs (AMD EPYC).", "Our DFT code, r²SCAN DFPT Γ-point phonons, permittivity and Born charges with their ground state (8 atoms, 192 k-points, further k-points of its own for the field's response): 11 s on 16 vCPUs (AMD EPYC).", "pydefect, finite-size charge corrections, 23 runs: 2 to 4 s each on 4 vCPUs (AMD EPYC), summing to 59 s.", "Its runs, timed or not, include those on the perfect crystal, and the semilocal search for the defect's structures."]}}